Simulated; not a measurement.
{"film": "amorphous In–Ga–Zn oxide (In:Ga:Zn = 1:1:2)", "defect": "one added H", "method": "Plane-wave PAW DFT in VASP 6.6.1, with the potentials In_d, Ga_d_GW, Zn, O and H, at 450 eV, in a periodic amorphous cell of about 72 metal atoms, made self-consistent at the one k-point (¼, ¼, ¼). Each run begins with a rough one in PBEsol, which in a charged cell gives a BRMIX warning, as it starts from neutral atoms. Every run is a single point at a structure that r²SCAN relaxed in our DFT code, in a cell that a learned potential had quenched. A defect's structure is a minimum from a search about one site. It needn't be the lowest there, nor its charge the stable one. The cell has one defect for about 100 O, and a uniform background cancels any charge. Its O are matched to the perfect film's by the least movement, which also names any vacant site, and a distance from the defect is from the nearest of that site and its H. r²SCAN and LAK are meta-GGAs, and HSE06 is a screened hybrid. A quadrupole coupling, as NMR sees it, is C_Q = eQV_zz/h, where V_zz is the largest principal value in size of the electric field gradient at the nucleus, with the atoms at rest and no spin. η is that tensor's asymmetry, from 0 to 1, and near 1 the sign of C_Q means little. Q is 2.85783 for ²H, −25.58 for ¹⁷O, 772 for ¹¹⁵In, 107 for ⁷¹Ga and 122 for ⁶⁷Zn, in mb (Pyykkö, Mol. Phys. 116, 1328, 2018), the last good to 8%. The cores are frozen, so their polarisation is left out. The atoms described are any H, any hydroxyl's O, the nearest metal to any H on metal and, where electrons are trapped, the nearby metal or pair of metals whose spheres gain most s electrons in r²SCAN. Beside an H, those must also match the metals that hold the electrons in our DFT code. If that leaves no O or no metal, the most changed one is added, which is that within 4 Å whose 1s level the defect moves most, up or down. In, Ga and Zn count as bonded to O within 2.65, 2.35 and 2.5 Å, and to H within 2.45, 2.2 and 2.25, and H to O within 1.3.", "film's_making": "The film is modelled by 8 cubic, periodic and stoichiometric cells of 162 atoms, with no surface and no hydrogen of their own. A learned potential cooled each from a melt, at 30 K/ps from 1,900 to 700 K, at no pressure. Most compositions were cooled more slowly, but those like this one then tend to crystallise. r²SCAN relaxed the cells to zero pressure, though a cube keeps a shear stress of about 1 GPa, and aged them: it put a vacancy (neutral, and +2) or a proton at each O, or a hydride beside each metal atom, relaxed, undid that and relaxed again, and kept any form that was over 0.04 eV lower with no O–O or metal–metal bond. A wider search can still find lower ones. A sputtered or ALD film isn't made so, and its structure may differ.", "known_errors": "Against PySCF's r²SCAN with all electrons in 11 small molecules, the gradients at In, Ga and Zn were on average 10 to 12% too small with the usual potentials, and 2 to 4% with semicore ones, which free the next s and p shells. With either they were about 4% too small at O, and 3% too large at H. In four cells of amorphous InGaZnO₄, semicore potentials raised In's by 10%, Ga's by 9% and Zn's by 4%. No value here is corrected for that. In five defects' cells with the usual potentials, a cutoff of 600 eV or four k-points moved an element's in r²SCAN by under 1% on average. No larger cell was tried, and no second code has repeated a film.", "lab_check": "Against seven measured couplings of Zn, Ga and O in crystalline oxides and hydroxides, r²SCAN's median miss was 20%, which misses our bar of 15%, LAK's 20% and HSE06's 18%. r²SCAN's were 20 to 26% too small at three Ga, 43% at the one Zn, and up to 17% too large at three O. With semicore potentials, which we tried afterwards, its median miss was 18%. We found none at In or H, or in a film.", "series": "Quadrupole couplings: added H atoms in amorphous In–Ga–Zn oxide (In:Ga:Zn = 1:1:2)", "cell": {"name": "cell 5, site 159", "atoms_with_no_defect": "In18 Ga18 Zn36 O90", "side_Å": 12.83, "film's_density_g/cm³": 5.67}, "charge": "−1", "hydrogen_is": "H on metal", "atoms_within_4_Å_of_the_defect_or_described_below,_by_their_numbers_in_this_cell,_xyz_in_Å": "H 162: 0.00 0.00 0.00; Ga 26: 1.11 -1.14 -0.47; In 3: -1.03 1.54 -0.22; O 110: 0.63 -1.86 1.28; O 89: 2.19 0.42 -0.97; O 134: -0.01 -1.62 -1.96; O 147: -2.51 0.24 -0.79; O 101: 0.66 2.52 0.67; Zn 45: -1.58 -0.45 -2.29; O 90: -0.66 1.43 -2.49; O 149: -1.46 1.64 1.96; Zn 61: 2.38 1.66 0.51; Zn 41: 1.22 1.50 -2.54; Ga 27: -0.88 -2.91 1.25; O 148: 1.34 0.50 3.23; O 112: 2.45 -2.51 -0.56; O 159: -2.36 -2.69 0.22; In 11: 0.29 2.27 2.79; In 14: 0.48 -1.36 3.34; O 140: -1.61 3.62 -0.25", "about_this_form": ["This form came from a search for H on metal, which usually isn't the lowest at this charge: in r²SCAN a hydroxyl beside a metal–metal bond is often lower."], "nuclei": [{"nucleus": "²H of atom 162", "is": "an H on metal", "neighbours_(and_how_many_O_each_metal_has)": "Ga at 1.66 Å (4 O), In at 1.87 Å (5 O); nearest O at 2.34 and 2.43 Å", "C_Q_MHz": {"r²SCAN": 0.091, "LAK": 0.094, "HSE06": 0.094}, "η": {"r²SCAN": 0.05, "LAK": 0.05, "HSE06": 0.05}}, {"nucleus": "¹⁷O of atom 112", "is": "the most changed O within 4 Å", "neighbours_(and_how_many_O_each_metal_has)": "Ga at 1.82 Å (4 O), Ga at 1.91 Å (4 O), Zn at 1.99 Å (4 O)", "from_the_defect_Å": 3.55, "in_the_perfect_film": "Ga at 1.84 Å (4 O), Ga at 1.88 Å (4 O), Zn at 2.06 Å (4 O), Zn at 2.44 Å (4 O)", "moved_from_there_Å": 0.28, "in_the_perfect_film_in_r²SCAN": {"C_Q_MHz": 2.99, "η": 0.85}, "C_Q_MHz": {"r²SCAN": 4.65, "LAK": 4.36, "HSE06": 4.83}, "η": {"r²SCAN": 0.55, "LAK": 0.54, "HSE06": 0.56}}, {"nucleus": "⁷¹Ga of atom 26", "is": "the nearest metal to an H on metal", "neighbours": "O at 1.91, 1.92, 1.95 and 1.96 Å; H at 1.66 Å; nearest metal Ga at 3.17 Å", "from_the_defect_Å": 1.66, "in_the_perfect_film": "O at 1.83, 1.84, 1.86 and 1.88 Å; nearest metal Ga at 3.08 Å", "moved_from_there_Å": 0.27, "in_the_perfect_film_in_r²SCAN": {"C_Q_MHz": -9.4, "η": 0.61}, "C_Q_MHz": {"r²SCAN": -15.4, "LAK": -15.7, "HSE06": -15.7}, "η": {"r²SCAN": 0.61, "LAK": 0.59, "HSE06": 0.59}}], "other_atoms_within_4_Å": {"columns": "the atom (and its neighbours), its distance from the defect in Å, C_Q in MHz in the perfect film in r²SCAN, the same here in r²SCAN, LAK and HSE06, and η here in r²SCAN", "rows": ["In 3 (5 O and 1 H, was 5 O) 1.87 -365 -247 -244 -264 0.93", "O 110 (InGa2) 2.34 5.12 5.82 5.46 6.05 0.21", "O 89 (InGaZn2) 2.43 -3.00 2.59 2.51 2.62 0.75", "O 134 (Ga2Zn) 2.54 5.60 5.16 4.72 5.40 0.66", "O 147 (InZn2) 2.64 4.00 4.13 3.71 4.42 0.28", "O 101 (In3Zn) 2.69 -1.94 -2.35 -2.29 -2.44 0.77", "Zn 45 (4 O) 2.82 -14.1 -18.3 -18.5 -18.9 0.81", "O 90 (InZn3) 2.94 2.39 2.10 1.87 2.23 0.52", "O 149 (In2Zn2) 2.94 -2.20 -2.44 -2.24 -2.57 0.51", "Zn 61 (4 O, was 5 O) 2.95 22.2 31.1 31.8 31.4 0.27", "Zn 41 (4 O) 3.19 -29.4 -29.7 -29.9 -31.2 0.45", "Ga 27 (4 O) 3.29 -13.1 15.3 15.2 15.9 0.96", "O 148 (In3) 3.54 6.11 5.84 5.42 6.12 0.34", "O 159 (Ga2Zn) 3.58 5.86 5.57 5.24 5.73 0.13", "In 11 (5 O) 3.61 -251 -228 -227 -244 0.72", "In 14 (5 O) 3.64 229 261 257 274 0.07", "O 140 (In3Zn) 3.97 -1.96 -1.87 -1.79 -1.93 0.81"]}, "run_times": ["r²SCAN ground state, with core levels and field gradients, in VASP, 2 runs (162 to 163 atoms): 403 to 559 s each on 16 vCPUs (AMD EPYC).", "LAK ground state, with core levels and field gradients, in VASP (163 atoms): 865 s on 16 vCPUs (AMD EPYC).", "HSE06 ground state, with core levels and field gradients, in VASP (163 atoms): 3,010 s on 16 vCPUs (Intel Xeon)."]}